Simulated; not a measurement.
{"formula": "Mn4Zn5Ga2", "space_group": "P2/m", "property": "magnetic ground state among collinear orders", "method": {"name": "r²SCAN", "program": "dft", "known_error": "On metals of V to Ni other than oxides and halides in our tests, it told rightly whether a magnet has a net moment or is an antiferromagnet in 82 of 96, made strong magnets' net moments 14% too large on average, and gave moments to 13 of 22 that have no magnetic order. Its competing phases and elements may have used any of our builds. Put on one zero, their energies agreed within 0.13 meV per atom in nine of ten, but about one magnetic run in fifty ended in another state."}, "notes": ["The moments are spins alone, and a site's is that within a sphere whose radius is about 0.4 of its atom's shortest bond.", "A label such as Mn1 counts that element's sites, in the structure's order.", "Plain r²SCAN's moments in the antiferromagnetic metals that we tested were about right where the measured ones are large, but 1 to 2 μB too high where those are about 2 μB or less. Plain r²SCAN also gives moments, small or large, to many metals that have no magnetic order.", "r²SCAN's large moments on Mn made several metals' volumes over 5% too large in our tests."], "caution": "Some of these results are doubtful; see the notes after them.", "structure": {"cell": {"a": 6.699, "b": 2.786, "c": 8.657, "beta": 95.5}, "sites": [["Mn", "2m", 0.2136, 0, 0.559], ["Mn", "2m", 0.3331, 0, 0.1071], ["Zn", "1b", 0, 0.5, 0], ["Zn", "2n", 0.0545, 0.5, 0.2972], ["Zn", "2n", 0.3102, 0.5, 0.8409], ["Ga", "2n", 0.435, 0.5, 0.3594]], "relaxed_in": "r²SCAN", "starting_structure": "a calculated one from the Alexandria database"}, "values": {"magnetic_order": "antiferromagnetic", "kind_of_order_is_decided_in_this_method": true, "net_moment_μB_per_formula_unit": 0.0, "site_moments_μB": {"Mn1": [3.71, -3.71], "Mn2": [3.69, -3.69], "Zn2": [0.06, -0.06], "Ga": [0.04, -0.04]}, "list_of_orders": [{"order": "the ground state's order (spins opposed in none of the Mn1–Mn1 pairs at 2.79 Å, none of the Mn2–Mn2 pairs at 2.98 Å, all of the Mn1–Mn2 pairs at 4.00 Å, all of the Mn1–Mn1 pairs at 4.01 Å and none of the Mn1–Mn2 pairs at 4.04 Å)", "energy_meV_per_magnetic_atom": -22}, {"order": "spins opposed in none of the Mn1–Mn1 pairs at 2.79 Å, none of the Mn2–Mn2 pairs at 2.98 Å, none of the Mn1–Mn2 pairs at 4.00 Å, all of the Mn1–Mn1 pairs at 4.01 Å and all of the Mn1–Mn2 pairs at 4.04 Å", "energy_meV_per_magnetic_atom": -20}, {"order": "spins opposed in none of the Mn1–Mn1 pairs at 2.79 Å, none of the Mn2–Mn2 pairs at 2.98 Å, all of the Mn1–Mn2 pairs at 4.00 Å, none of the Mn1–Mn1 pairs at 4.01 Å and all of the Mn1–Mn2 pairs at 4.04 Å", "energy_meV_per_magnetic_atom": -17.0}, {"order": "parallel spins", "energy_meV_per_magnetic_atom": 0}, {"order": "spins opposed in all of the Mn1–Mn1 pairs at 2.79 Å, none of the Mn2–Mn2 pairs at 2.98 Å, none of the Mn1–Mn2 pairs at 4.00 Å, none of the Mn1–Mn1 pairs at 4.01 Å and none of the Mn1–Mn2 pairs at 4.04 Å", "energy_meV_per_magnetic_atom": 11.6}]}, "ground_state": {"method": "r²SCAN", "program": "dft", "energy_above_hull_meV_per_atom": 64}, "notes_on_the_results": {"notes": ["By their coarse meshes of k-points, the list's energies can be several meV off.", "Spins are parallel out to 3.04 Å, and opposed in all of the Mn1–Mn2 pairs at 3.99 Å and in 1/3 of the Mn1–Mn1 pairs at 4.06 Å.", "This is the lowest state found from 34 collinear starts. The list's distances and energies, per Mn, are from rougher runs with fewer k-points, on the structure relaxed from parallel spins. With the two compared states relaxed and with the full k-points, this state lies 23 meV per Mn below parallel spins. The list leaves out further states, from +15.6 up."]}}